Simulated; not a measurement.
{"formula": "LiSr2IO6", "space_group": "Fm-3m", "property": "refractive index and optical absorption", "method": {"name": "r²SCAN by independent particles, moved to HSE06's gap, without excitons, local fields, phonons or spin–orbit coupling", "program": "dft", "known_error": "In our tests on 54 crystals with direct gaps over 1.2 eV, it missed the refractive index measured below the gap by 3% on average, while Abbe numbers were about a quarter too high, and absorption near the edge was often only half the measured."}, "notes": ["If p, d or f levels of I form a band edge, spin–orbit coupling mixes them, which can brighten a weak or forbidden transition, though not one that parity forbids.", "The remaining notes are on the crystal's structure and ground state.", "The gap in r²SCAN is typically 20 to 30% too narrow, by our tests."], "structure": {"cell": {"a": 7.902}, "sites": [["Li", "4a", 0, 0, 0], ["Sr", "8c", 0.25, 0.25, 0.25], ["I", "4b", 0.5, 0.5, 0.5], ["O", "24e", 0.2631, 0, 0]], "relaxed_in": "r²SCAN", "starting_structure": "a calculated one from the Alexandria database"}, "values": {"refractive_index_at_long_wavelengths": 1.83, "electronic_permittivity": 3.36, "refractive_index_at_589_nm": 1.86, "abbe_number": 52, "onset_of_direct_absorption_at_1_per_μm_eV": 5.51, "onset_above_band_gap_eV": 1.01, "onset_of_direct_absorption_at_10_per_μm_eV": 5.86, "direct_absorption_at_589_nm_per_μm": 0, "efficiency_of_an_ideal_solar_cell_0.5_μm_thick_by_direct_absorption_percent": 0.0}, "ground_state": {"method": "r²SCAN", "program": "dft", "energy_above_hull_meV_per_atom": 0, "magnetic_order": "none"}, "notes_on_the_results": {"notes": ["Every transition is moved up by 1.15 eV, which makes the least direct gap 4.49 eV, as in HSE06. That is also its band gap.", "The transition across r²SCAN's least direct gap, at Γ, is forbidden or nearly so: its Kane energy 2|p|²/m is under 0.01 eV. The first transition at that point whose mean Kane energy is 1 eV or more lies 1.02 eV higher.", "Direct absorption that is under 1 per μm, but can still matter in a thick piece, begins at the least direct gap of 4.49 eV.", "Up to 11 eV, the mean ε₂, smoothed by 0.1 eV, has peaks of 1.6 at 6.6 eV and 4.8 at 9.8 eV.", "The onsets share the error of HSE06's gap. In our tests on crystals other than halides to which it gave 4 to 6 eV, HSE06 missed 14 measured band gaps by 0.4 eV on average, nearly always too narrow, and 28 edges of absorption by as much, either way."]}, "run_times": {"this_property": ["HSE06 single point (10 atoms, 4×4×4 k-mesh): 12 s on 16 vCPUs (Intel Xeon).", "r²SCAN single point with independent-particle optics (10 atoms, 5×5×5 k-mesh, 77 bands, k·p interpolation between the k-points): 59 s on 4 vCPUs (Intel Xeon).", "r²SCAN single point with independent-particle optics (10 atoms, 5×5×5 k-mesh, 1 k-point for the optics, 26 empty bands): 16 s on 4 vCPUs (Intel Xeon).", "Together these used 8.2 vCPU-minutes."]}}